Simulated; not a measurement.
{"formula": "HfFe2Al5", "space_group": "I4/mmm", "property": "magnetic ordering temperature, exchange couplings and magnons", "method": {"name": "r²SCAN linear response, with a classical Monte Carlo", "program": "The DFT code and UppASD 6.0.2"}, "notes": ["The spins are turned slightly, with all the electrons free to relax, and the energy is mapped on E = −Σ J e·e over pairs of unit vectors, so a positive J favours parallel spins.", "The Curie–Weiss temperature is much rougher than an ordering temperature, and can have the wrong sign where couplings compete.", "A coupling's neighbours are the number of such pairs that an atom of its first site has, on average.", "The values leave out spin–orbit coupling.", "The remaining notes are on the crystal's structure and ground state.", "r²SCAN puts the magnetic metals Cr, Fe and Co too low in energy beside many of their compounds, so one that has been made can seem unstable, most of all where that element is among its competing phases.", "r²SCAN can give a metal moments that are too large, or that the real one lacks, and can choose the wrong order."], "caution": "Some of these results are doubtful; see the notes after them.", "structure": {"cell": {"a": 3.922, "c": 15.332}, "sites": [["Hf", "2a", 0, 0, 0], ["Fe", "4e", 0, 0, 0.2456], ["Al", "2b", 0, 0, 0.5], ["Al", "8g", 0, 0.5, 0.1393]], "relaxed_in": "r²SCAN", "starting_structure": "a calculated one from the Alexandria database"}, "values": {"curie_temperature_K": 554, "mean_field_temperature_K": 1260, "curie_weiss_temperature_K": 1260, "model_keeps_the_order": true, "magnon_bandwidth_meV": 497, "mean_spins_with_what_they_induce_μB": {"Fe": 2.26}, "chief_couplings": [{"pair": "Fe–Fe", "distance_Å": 2.78, "neighbours": 4, "J_meV": 73.9}, {"pair": "Fe–Fe", "distance_Å": 3.92, "neighbours": 4, "J_meV": 14.2}, {"pair": "Fe–Fe", "distance_Å": 5.55, "neighbours": 4, "J_meV": 5.9}, {"pair": "Fe–Fe", "distance_Å": 6.2, "neighbours": 8, "J_meV": -5.4}, {"pair": "Fe–Fe", "distance_Å": 9.86, "neighbours": 16, "J_meV": -1.2}]}, "ground_state": {"method": "r²SCAN", "program": "dft", "energy_above_hull_meV_per_atom": 70, "magnetic_order": "ferromagnetic", "kind_of_order_is_decided_in_this_method": false}, "notes_on_the_results": {"notes": ["In this calculation it is a metal.", "All of one atom's couplings add up to: Fe +325 meV. The model fades them out between 12 and 24 Å, and each sum is of the faded ones, though the chief couplings are given whole.", "In the model this order is stable against every small turn, so no spiral, canting or other order lies lower.", "In one direction its order has next to no stiffness, since its layers or chains are hardly coupled or since couplings cancel, and a lone layer or chain of such spins never quite orders. So the Monte Carlo's figure is only an estimate: the temperature at which the order spreads across the finite sample that was simulated, or across one of its layers. Whether and where the real crystal orders would depend on its anisotropy and on quantum fluctuations, which are left out.", "The magnons are from linear spin-wave theory without anisotropy, and the stiffness D of ħω = Dq² is 227 meV Å², the geometric mean of three principal values that run from 56 to 460. That is an exchange stiffness A of 3.5 pJ/m. But the long waves depend too much on distant couplings for that to be given as a value. The higher magnons would be broadened by the electrons' spin flips.", "The response is on a k-mesh of 1,125 points, with a smearing of 0.1 eV.", "A metal's distant couplings converge slowly. In our test on 142 metals of up to 16 atoms, by the force theorem, a k-mesh 1.5 times as fine, with the couplings faded out by 36 Å, changed the mean-field temperature by a median 1%. It changed those stiffnesses and magnon speeds that we would give as values by a median 3%, and one in ten by over 14%, and it reversed the order's stability against small turns in 9 of the metals.", "The remaining notes are on the crystal's structure and ground state.", "The magnetic order is undecided, since the lowest states are too close to rank with confidence."]}, "run_times": {"this_property": ["r²SCAN single point (8 atoms, 147 k-points, spin-polarised, light settings): 9 s on 4 vCPUs (AMD EPYC).", "r²SCAN single point with exchange couplings (8 atoms, 1,125 k-points, spin-polarised): 8.5 min on 4 vCPUs (Intel Xeon).", "UppASD, classical Heisenberg Monte Carlo temperature scan with the model's ground state and spin waves (2 spins and 982 couplings per cell, supercells of some thousands of spins): 9.3 min on 2 vCPUs (AMD EPYC).", "Together these used 53 vCPU-minutes."]}}